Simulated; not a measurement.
{"title": "On ScF₃(100) at its sixfold site, AlCl(CH₃)₂ hands one Cl to one Sc atom, and leaves with one of the surface's halogen atoms", "sort": "barrier of a ligand exchange", "process": "A model of a step in thermal atomic layer etching. Materials and reagents are varied systematically, so this pair needn't be a known or workable etch.", "equation": "F* + AlCl(CH₃)₂ → Cl* + AlF(CH₃)₂", "notation": "A star marks what is bound to the surface. Each gas is the one written molecule, though some would condense or form dimers, as those of Al and Ga do strongly.", "surface": "ScF₃(100) at its sixfold site. The reacting atom is one of the top Sc atoms, chosen for its bonds to F. It starts with 6 F as neighbours, of which 1 F is terminal. Only paths that hand the ligand to that atom were searched.", "series": [{"series": "On fluorides and fluorinated surfaces, AlCl(CH₃)₂ hands one Cl to a metal atom, and leaves with one of the surface's halogen atoms", "what_changes": "the surface", "here": "ScF₃(100) at its sixfold site"}, {"series": "On ScF₃(100) at its sixfold site, a reagent hands one Cl to one Sc atom, and leaves with one of the surface's halogen atoms", "what_changes": "the reagent", "here": "AlCl(CH₃)₂"}, {"series": "On ScF₃(100) at its sixfold site, a compound of Al hands one Cl to one Sc atom, and leaves with one of the surface's halogen atoms", "what_changes": "the ligands that stay", "here": "AlCl(CH₃)₂"}, {"series": "On ScF₃(100) at its sixfold site, Al(CH₃)₂L hands one L to one Sc atom, and leaves with one of the surface's halogen atoms", "what_changes": "the ligand L", "here": "Cl"}], "method": {"slab": "The slab was cut from the crystal, at r²SCAN+rVV10's lattice, as a stoichiometric and nonpolar one whose ending the learned potential PET-MAD chose. Both its sides were relaxed in r²SCAN+rVV10 before its lowest atoms were held. For this record DFT relaxed all but the 35 held atoms of the slab's 120 (Sc₃₀F₉₀), in a periodic cell of 12.72 by 12.72 Å at 90° (1.62 nm²) that is 27.5 Å high.", "dft": "Plane-wave PAW DFT, with a cutoff of 570 eV (around which the plane waves fade out), the Γ point alone, Gaussian smearing of 0.02 eV and a dipole correction. Each gas is one molecule in a box, at the same cutoff. Structures were converged on r²SCAN+rVV10's own forces, to 0.03 eV/Å unless a doubt says otherwise, by our optimiser, in which a learned potential only chooses the next point. Each energy is then a single point with a search for lower electronic states, magnetic ones included. The values in HSE06-D3(BJ), rev-vdW-DF2, RPBE and ωB97M-V are such single points on r²SCAN+rVV10's structures, and not those methods' own minima or saddles. RPBE has no dispersion term, so can put a state that dispersion binds, as it does a large adsorbed molecule, far too high.", "search": "Paths were searched with the potential PET-MAD (PET-MAD-S 1.6, learned from r²SCAN without spin), with D3(BJ) added. From 15 choices of reacting atoms it relaxed 313 poses with the bonds half made, tried to climb from 61 of them to saddles, and drove the bonds from 20 other starts, and found 35 paths, repeats included. The choices were of these sorts: Al goes to a terminal F of the same Sc atom; Al goes to a bridging F of the same Sc atom; Al goes to a bridging F that isn't bonded to that Sc atom. 4 of the lowest paths were then tried in DFT. The record gives one that runs downhill from the gas if there is one, and otherwise the lowest, preferring those without side reactions. Each saddle has a negative curvature in DFT, and was followed down on both sides. A lower path, or another reaction altogether, may exist. Any barrier between the gas and the path's start wasn't searched for in DFT. Where a path's products lie above its saddle, it was ranked mostly by their energy in the potential. The potential also searched for deeper bound states, from about 30 starts in which the ligand had already passed. In r²SCAN+rVV10, none had a rise to the products over 0.1 eV above the path's largest.", "zero_point_terms": "They are harmonic, from the vibrations of 17 atoms at and around the reacting bonds, with all the others held.", "warnings": "The optimiser's points go through the program's interface for dynamics, which can warn of a trajectory's energy whenever the search jumps to an unrelated structure. A real change of electronic state at a given structure shows against its single point, and is then listed as a doubt."}, "known_errors": ["This sort missed our check against the temperatures at which chlorosilanes begin to exchange Cl for F on fluoride powders, which tests only an order. Over 14 cases, the path's highest point over the free reagent in r²SCAN+rVV10 put 16 of 22 like pairs (73%) in the measured order, where the mark was 75% and chance gives 50%. No other reagent or sort of surface was tested. Si(CH₃)₄, which doesn't react, lay above SiCl₄ on 5 of the 5 fluorides that have both values, where the mark was 5 of 6. No single step's measured barrier was found.", "A search with twice the effort and another seed led DFT to a highest saddle or a product over 0.1 eV lower in 8 of 28 repeated cases (by up to 1.19 eV), and to another sort of outcome in 3. On bare oxides alone, it found a lower one in 4 of 7. A finer k-mesh changed 14 cases' energies by 0.003 eV on average (0.4% of their mean size), and by at most 0.01.", "Molecules and crystals passed our check of the changes between like cases, against measured or tabulated enthalpies, which include the vibrations that these energies lack. r²SCAN+rVV10's mean errors, with their shares of the enthalpies' mean size, were 0.17 eV (5%) for 19 sublimations of halides, 0.10 eV (9%) for 13 gaseous dimers and adducts, 0.31 eV (33%) for 9 gas reactions that each exchange two to four F for Cl (half of it from InF₃ alone) and 0.33 eV (35%) for 4 reactions that form gaseous acetylacetonates. In the first two groups its values mostly lie above the enthalpies. On r²SCAN+rVV10's structures the four shares were 4, 8, 50 and 52% in HSE06-D3(BJ); 11, 10, 39 and 46% in rev-vdW-DF2; 43, 42, 41 and 53% in RPBE; 4, 5, 35 and 24% in ωB97M-V.", "Energies are electronic ones, extrapolated to no smearing, with no zero-point, thermal or entropy terms and no spin–orbit coupling. They hold for this slab and coverage, and the slab's size wasn't varied for this case."], "reacting_bonds": {"site_and_mechanism": "Al goes to a terminal F of the same Sc atom", "bonds_to_form": ["Cl122–Sc30", "Al121–F115"], "bonds_to_break": ["Al121–Cl122"], "bonds_free_to_break_or_stay": ["F115–Sc30"]}, "outcome": "One saddle was found on the path. The step's largest rise is from the path's end to the products apart.", "values": [{"quantity": "barrier", "definition": "The energy of the saddle less that of the adsorbed complex. The path itself starts 0.11 eV above the latter, and no barrier between those two was calculated.", "eV": {"r²SCAN+rVV10": 0.48, "HSE06-D3(BJ)": 0.67, "rev-vdW-DF2": 0.58, "RPBE": 0.82, "ωB97M-V": 0.44}, "agreement": "The slab's 4 methods with dispersion span 0.23 eV, or 48% of r²SCAN+rVV10's value.", "zero_point_term_to_add_eV": {"r²SCAN+rVV10": -0.02}}, {"quantity": "saddle's energy from the gas", "definition": "The energy of the saddle less that of the reactants apart. It's negative where the saddle lies below the gas's level.", "eV": {"r²SCAN+rVV10": -1.88, "HSE06-D3(BJ)": -1.57, "rev-vdW-DF2": -1.35, "RPBE": -0.07, "ωB97M-V": -1.89}, "agreement": "The slab's 4 methods with dispersion agree on the sign, and span 0.54 eV, or 29% of r²SCAN+rVV10's value. RPBE, without dispersion, has the same sign as r²SCAN+rVV10.", "zero_point_term_to_add_eV": {"r²SCAN+rVV10": 0.07}}, {"quantity": "reverse barrier", "definition": "The energy of the saddle less that of the path's end.", "eV": {"r²SCAN+rVV10": 0.85, "HSE06-D3(BJ)": 1.01, "rev-vdW-DF2": 0.92, "RPBE": 1.18, "ωB97M-V": 0.88}, "agreement": "The slab's 4 methods with dispersion span 0.16 eV, or 19% of r²SCAN+rVV10's value.", "zero_point_term_to_add_eV": {"r²SCAN+rVV10": 0.01}}, {"quantity": "largest rise", "definition": "Each method's own largest rise from one state to a later one, between the reactants and the products, among the states that it calculated. In r²SCAN+rVV10 it's from the path's end to the products apart.", "eV": {"r²SCAN+rVV10": 2.56, "HSE06-D3(BJ)": 2.48, "rev-vdW-DF2": 2.16, "RPBE": 1.37, "ωB97M-V": 2.54}, "agreement": "The slab's 4 methods with dispersion span 0.40 eV, or 16% of r²SCAN+rVV10's value.", "zero_point_term_to_add_eV": {"r²SCAN+rVV10": -0.05}}, {"quantity": "adsorption energy", "definition": "The energy of the adsorbed complex less that of the reactants apart. It's negative where the gas binds. That state is a chemically bound adduct, with Al121–F115 formed. Only places near the reacting sites were searched.", "eV": {"r²SCAN+rVV10": -2.36, "HSE06-D3(BJ)": -2.24, "rev-vdW-DF2": -1.93, "RPBE": -0.89, "ωB97M-V": -2.33}, "agreement": "The slab's 4 methods with dispersion agree on the sign, and span 0.43 eV, or 18% of r²SCAN+rVV10's value. RPBE, without dispersion, has the same sign as r²SCAN+rVV10.", "zero_point_term_to_add_eV": {"r²SCAN+rVV10": 0.09}}, {"quantity": "reaction energy", "definition": "The energy of the products apart less that of the reactants apart. It's negative where the step releases energy. The surface after was relaxed from this path's end, and may not be in its lowest form.", "eV": {"r²SCAN+rVV10": -0.17, "HSE06-D3(BJ)": -0.1, "rev-vdW-DF2": -0.11, "RPBE": 0.11, "ωB97M-V": -0.23}, "agreement": "The slab's 4 methods with dispersion agree on the sign, and span 0.13 eV, or 76% of r²SCAN+rVV10's value. RPBE, without dispersion, has the opposite sign to r²SCAN+rVV10.", "zero_point_term_to_add_eV": {"r²SCAN+rVV10": 0.01}}, {"quantity": "reaction energy before anything leaves", "definition": "The energy of the path's end less that of the reactants apart.", "eV": {"r²SCAN+rVV10": -2.74, "HSE06-D3(BJ)": -2.58, "rev-vdW-DF2": -2.27, "RPBE": -1.25, "ωB97M-V": -2.77}, "agreement": "The slab's 4 methods with dispersion agree on the sign, and span 0.50 eV, or 18% of r²SCAN+rVV10's value. RPBE, without dispersion, has the same sign as r²SCAN+rVV10.", "zero_point_term_to_add_eV": {"r²SCAN+rVV10": 0.06}}, {"quantity": "desorption energy of what leaves", "definition": "The energy of the products apart less that of the path's end. It includes the surface's relaxation afterwards, and no barrier to it was searched for.", "eV": {"r²SCAN+rVV10": 2.56, "HSE06-D3(BJ)": 2.48, "rev-vdW-DF2": 2.16, "RPBE": 1.37, "ωB97M-V": 2.54}, "agreement": "The slab's 4 methods with dispersion agree on the sign, and span 0.40 eV, or 16% of r²SCAN+rVV10's value. RPBE, without dispersion, has the same sign as r²SCAN+rVV10.", "zero_point_term_to_add_eV": {"r²SCAN+rVV10": -0.05}}], "notes": ["The potential also found a route to the products apart with no saddle, whose top it puts at -0.2 eV, so the gas may be able to leave without crossing this one.", "The bond Al121–F115 is already made at the path's start, so the reagent is chemically bound there, and any barrier to that bond's forming is unknown.", "No rate is given, since the barrier or the vibrations that were calculated don't support one."], "states": {"about": "All of these are r²SCAN+rVV10's, unless a key names another method. An atom's number is its place in the cell, and a bonded neighbour is any atom within about 1.3 times the sum of the covalent radii, which at a saddle can be a mere contact. Energies count from the surface before the step, with any arriving gas far away. An imaginary wavenumber is from DFT's curvature along a direction that the optimiser's model gave, so its size is a lower limit. A slab's gap and edges are those of the whole thin slab at its k-points, surface states and underside included, so they aren't the material's own. Where a molecule has no bound empty level, its LUMO is a state of its box. The dipole is the whole cell's, and is positive where its positive end is on top.", "in_order": [{"state": "the surface before the step", "is": "a minimum", "lengths_Å": {"F115–Sc30": 1.83}, "bonded_neighbours_Å": {"Sc30": "F115 1.83, F93 2.07, F106 2.07, F110 2.07, F92 2.07, F90 2.15", "F115": "Sc30 1.83"}, "bader_charges_e": {"Sc30": 2.25, "F115": -0.69}, "gap_eV": {"r²SCAN+rVV10": 5.96, "HSE06-D3(BJ)": 7.66}, "band_edges_from_the_vacuum_eV": {"r²SCAN+rVV10": {"highest_filled": -10.08, "lowest_empty": -4.12}, "HSE06-D3(BJ)": {"highest_filled": -11.18, "lowest_empty": -3.52}}, "dipole_e_Å": 0.01}, {"state": "the arriving gas", "is": "a molecule of AlC₂H₆Cl", "lengths_Å": {"Al121–Cl122": 2.11}, "bonded_neighbours_Å": {"Al121": "C127 1.94, C123 1.94, Cl122 2.11", "Cl122": "Al121 2.11"}, "bader_charges_e": {"Al121": 2.36, "Cl122": -0.85}, "homo_lumo_gap_eV": {"r²SCAN+rVV10": 5.82, "HSE06-D3(BJ)": 6.49}}, {"state": "the adsorbed complex", "is": "a minimum off the path, the lowest that was found with the gas whole, which may lie at another site", "energy_eV": -2.36, "lengths_Å": {"Al121–Cl122": 2.28, "Al121–F115": 1.79, "Cl122–Sc23": 2.6}, "bonded_neighbours_Å": {"Sc23": "F70 1.99, F97 2.00, F98 2.00, F99 2.01, F92 2.06, Cl122 2.60", "F115": "Al121 1.79, Sc30 2.02", "Al121": "F115 1.79, C123 1.93, C127 1.99, Cl122 2.28", "Cl122": "Al121 2.28, Sc23 2.60"}, "bader_charges_e": {"Sc23": 2.26, "F115": -0.85, "Al121": 2.44, "Cl122": -0.8, "sum over the atoms from the gas": 0.16}, "gap_eV": {"r²SCAN+rVV10": 3.65, "HSE06-D3(BJ)": 4.93}, "dipole_e_Å": 0.36, "other_bonds_since_the_reactants": "Sc23–Cl122 and Sc29–C127 formed"}, {"state": "the path's start", "is": "a minimum", "energy_eV": -2.26, "lengths_Å": {"Cl122–Sc30": 4.16, "Al121–F115": 1.84, "Al121–Cl122": 2.69, "F115–Sc30": 2.04}, "other_bonds_since_the_reactants": "Sc23–C127, Sc23–H129, Sc23–H130, Sc29–Cl122 and F111–Al121 formed"}, {"state": "the saddle", "is": "a saddle", "energy_eV": -1.88, "lengths_Å": {"Cl122–Sc30": 2.84, "Al121–F115": 1.78, "Al121–Cl122": 3.71, "F115–Sc30": 2.2}, "angles_deg": {"Al121–Cl122–Sc30": 73, "F115–Sc30–Cl122": 68, "Cl122–Al121–F115": 49, "Sc30–F115–Al121": 170}, "imaginary_wavenumber_per_cm": 38, "bonded_neighbours_Å": {"Sc30": "F110 1.99, F90 2.04, F92 2.05, F106 2.10, F115 2.20, F93 2.21, Cl122 2.84", "F115": "Al121 1.78, Sc30 2.20", "Al121": "F115 1.78, F111 1.80, C123 1.93, C127 1.99", "Cl122": "Sc29 2.48, Sc30 2.84"}, "bader_charges_e": {"Sc30": 2.28, "F115": -0.89, "Al121": 2.49, "Cl122": -0.7}, "gap_eV": {"r²SCAN+rVV10": 3.8, "HSE06-D3(BJ)": 5.13}, "dipole_e_Å": 0.62, "other_bonds_since_the_reactants": "Sc23–C127, Sc29–Cl122 and F111–Al121 formed"}, {"state": "the path's end", "is": "a minimum", "energy_eV": -2.74, "lengths_Å": {"Cl122–Sc30": 2.54, "Al121–F115": 1.8, "Al121–Cl122": 4.48, "F115–Sc30": 4.46}, "bonded_neighbours_Å": {"Sc30": "F92 2.00, F90 2.02, F110 2.02, F106 2.04, F93 2.14, Cl122 2.54", "F115": "Al121 1.80, Sc23 2.05", "Al121": "F115 1.80, F111 1.82, C123 1.94, C127 1.95", "Cl122": "Sc30 2.54, Sc29 2.63"}, "bader_charges_e": {"Sc30": 2.25, "F115": -0.85, "Al121": 2.47, "Cl122": -0.71}, "gap_eV": {"r²SCAN+rVV10": 3.06, "HSE06-D3(BJ)": 4.37}, "dipole_e_Å": 0.34, "other_bonds_since_the_reactants": "Sc23–F115, Sc29–Cl122 and F111–Al121 formed"}, {"state": "the surface after the step", "is": "a minimum", "lengths_Å": {"Cl122–Sc30": 2.51}, "bonded_neighbours_Å": {"Sc30": "F110 2.02, F90 2.03, F106 2.03, F92 2.03, F93 2.12, Cl122 2.51", "Cl122": "Sc30 2.51, Sc29 2.66"}, "bader_charges_e": {"Sc30": 2.25, "Cl122": -0.7}, "gap_eV": {"r²SCAN+rVV10": 4.98, "HSE06-D3(BJ)": 6.32}, "band_edges_from_the_vacuum_eV": {"r²SCAN+rVV10": {"highest_filled": -8.9, "lowest_empty": -3.92}, "HSE06-D3(BJ)": {"highest_filled": -9.6, "lowest_empty": -3.29}}, "dipole_e_Å": 0.19, "other_bonds_since_the_reactants": "Sc29–Cl122 formed"}, {"state": "the leaving gas", "is": "a molecule of AlC₂H₆F", "lengths_Å": {"Al121–F115": 1.66}, "bonded_neighbours_Å": {"F115": "Al121 1.66", "Al121": "F115 1.66, C123 1.94, C127 1.94"}, "bader_charges_e": {"F115": -0.89, "Al121": 2.41}, "homo_lumo_gap_eV": {"r²SCAN+rVV10": 6.15, "HSE06-D3(BJ)": 6.69}}]}, "structures": {"about": "Positions in Å of the reacting groups and the atoms that hold them, with the vacuum along +z. The minima and saddles are r²SCAN+rVV10's. The slab is periodic in its plane, so two bonded atoms may be printed a cell apart.", "the path's start": "Sc23 -3.81 1.27 15.93; Sc29 1.29 3.81 15.99; Sc30 -0.04 0.07 16.15; F90 0.19 -0.36 14.19; F92 -1.92 0.57 15.63; F93 -0.69 -1.91 16.41; F106 1.87 -0.62 16.45; F110 0.66 1.86 15.66; F111 -2.11 3.95 17.91; F115 -0.65 0.99 17.88; Al121 -1.63 2.34 18.64; Cl122 0.77 3.51 18.33; C123 -1.42 2.45 20.56; H124 -2.30 2.92 21.01; H125 -1.35 1.45 21.00; H126 -0.55 3.02 20.89; C127 -3.43 1.39 18.32; H128 -3.61 1.25 19.39; H129 -4.35 1.93 18.05; H130 -3.49 0.34 17.98", "the saddle": "Sc23 -3.78 1.23 15.89; Sc29 1.31 3.67 15.90; Sc30 -0.10 0.28 16.09; F90 0.21 -0.39 14.19; F92 -2.01 0.37 15.36; F93 -0.71 -1.81 16.43; F106 1.79 -0.61 16.29; F110 0.30 2.00 15.15; F111 -2.34 4.08 18.05; F115 -1.42 1.36 17.47; Al121 -2.25 2.39 18.66; Cl122 1.34 2.05 17.79; C123 -1.31 2.46 20.35; H124 -1.92 2.95 21.12; H125 -1.08 1.46 20.73; H126 -0.37 3.00 20.28; C127 -4.08 1.64 18.54; H128 -4.21 1.45 19.62; H129 -4.91 2.30 18.30; H130 -4.32 0.64 18.15", "the path's end": "Sc23 -3.81 1.35 16.04; Sc29 1.21 3.61 15.89; Sc30 0.07 0.16 16.05; F90 0.03 -0.51 14.15; F92 -1.86 0.67 16.05; F93 -0.61 -1.84 16.42; F106 1.92 -0.66 16.30; F110 0.64 1.81 15.02; F111 -2.58 4.49 18.09; F115 -3.54 1.94 17.98; Al121 -3.47 3.31 19.15; Cl122 0.58 1.91 17.81; C123 -2.29 2.79 20.60; H124 -2.21 3.57 21.36; H125 -2.66 1.89 21.11; H126 -1.28 2.57 20.25; C127 -5.22 4.14 19.27; H128 -5.13 5.15 19.70; H129 -5.68 4.25 18.28; H130 -5.94 3.60 19.88"}, "run_times": ["search for a molecule's low forms with the learned potential OrbMol-v2, 2 runs (10 atoms): 18 to 21 s each on 8 vCPUs (AMD EPYC).", "search for the step's paths with the learned potential PET-MAD and D3(BJ) (130 atoms): 6,767 s on 16 vCPUs (AMD EPYC).", "r²SCAN+rVV10 relaxation, with the learned potential PET-MAD choosing the steps, 11 runs (120 to 130 atoms): 48 to 409 s each on 16 vCPUs (AMD EPYC, Intel Xeon, Intel Xeon 6975P-C).", "r²SCAN+rVV10 single point, with a search for lower electronic states, 14 runs (120 to 130 atoms): 88 to 465 s each on 16 vCPUs (AMD EPYC, Intel Xeon, Intel Xeon 6975P-C, Intel Xeon Platinum 8488C).", "r²SCAN+rVV10 relaxation of a molecule in the DFT code, with the learned potential PET-MAD choosing the steps, 3 runs (10 atoms): 19 to 50 s each on 8 vCPUs (AMD EPYC, Intel Xeon).", "r²SCAN+rVV10 single point of a molecule in the DFT code, with a search for lower electronic states, 5 runs (10 atoms): 26 to 56 s each on 8 vCPUs (AMD EPYC, Intel Xeon).", "r²SCAN+rVV10 search for saddles and their ends in the DFT code, with the learned potential PET-MAD choosing the steps (130 atoms): 3,683 s on 16 vCPUs (AMD EPYC).", "rev-vdW-DF2 single point of a molecule in the DFT code, with a search for lower electronic states, 4 runs (10 atoms): 18 to 37 s each on 8 vCPUs (AMD EPYC).", "RPBE single point of a molecule in the DFT code, with a search for lower electronic states, 4 runs (10 atoms): 11 to 16 s each on 8 vCPUs (AMD EPYC).", "HSE06-D3(BJ) single point of a molecule in the DFT code, with a search for lower electronic states, 4 runs (10 atoms): 29 to 37 s each on 8 vCPUs (AMD EPYC).", "ωB97M-V single point of a molecule in the DFT code, with a search for lower electronic states, 2 runs (10 atoms): 50 to 79 s each on 8 vCPUs (AMD EPYC).", "rev-vdW-DF2 single point, with a search for lower electronic states, 3 runs (120 atoms): 55 to 92 s each on 16 vCPUs (AMD EPYC, Intel Xeon).", "RPBE single point, with a search for lower electronic states, 3 runs (120 atoms): 38 to 49 s each on 16 vCPUs (AMD EPYC, Intel Xeon).", "HSE06-D3(BJ) single point, with a search for lower electronic states, 2 runs (120 atoms): 437 to 710 s each on 16 vCPUs (AMD EPYC, Intel Xeon).", "ωB97M-V single point, with a search for lower electronic states, 2 runs (120 atoms): 2,180 to 4,051 s each on 16 vCPUs (Intel Xeon).", "rev-vdW-DF2 single points on 4 structures in the DFT code, with a search for lower electronic states (130 atoms): 262 s on 16 vCPUs (AMD EPYC).", "RPBE single points on 4 structures in the DFT code, with a search for lower electronic states (130 atoms): 280 s on 16 vCPUs (Intel Xeon).", "HSE06-D3(BJ) single points on 4 structures in the DFT code, with a search for lower electronic states (130 atoms): 83 s on one H100.", "ωB97M-V single points on 4 structures in the DFT code, with a search for lower electronic states (130 atoms): 218 s on one H100.", "r²SCAN+rVV10 force constants by finite differences in the DFT code, 5 runs (120 to 130 atoms): 432 to 2,013 s each on 16 vCPUs (AMD EPYC, Intel Xeon, Intel Xeon 6975P-C).", "r²SCAN+rVV10 force constants by finite differences in the DFT code, 2 runs (10 atoms): 239 to 241 s each on 8 vCPUs (AMD EPYC).", "search for bound states with the learned potential PET-MAD and D3(BJ) (130 atoms): 389 s on 16 vCPUs (AMD EPYC).", "HSE06-D3(BJ) single point, with a search for lower electronic states (120 atoms): 24 s on one H100.", "ωB97M-V single point, with a search for lower electronic states (120 atoms): 54 s on one H200.", "search for low forms with the learned potential PET-MAD and D3(BJ) (120 atoms): 842 s on 16 vCPUs (Intel Xeon).", "r²SCAN+rVV10 relaxation of a molecule in the DFT code, with the learned potential OrbMol-v2 choosing the steps, 2 runs (10 atoms): 19 to 28 s each on 16 vCPUs (AMD EPYC).", "a run of the DFT code that needed more memory, 2 runs (10 atoms): 33 to 49 s each on 8 vCPUs (AMD EPYC).", "ωB97M-V single point of a molecule in the DFT code, with a search for lower electronic states, 2 runs (10 atoms): 17 to 19 s each on one H200."]}